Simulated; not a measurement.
{"subject": "A step of wet etching: the Si–F bond of Si(OH)₃–F, attacked in water by OH⁻, with 1 further water molecule", "context": "The molecule can be a dissolved product of etching. The etchant is met in TMAH, KOH and ammonia baths. Clusters and etchants are crossed systematically, so this needn't be a workable etch, and one step's rate isn't a film's etch rate.", "cluster_smiles": "O[Si:1](O)(O)[F:2]", "etchant_smiles": "[OH-:3]", "numbered_atoms": "1 is the centre, 2 leaves it, and 3 or an atom like it attacks. Protons on N, O, S and halogens are free to move, so the names are of the starting forms.", "total_charge": -1, "method": {"search": "A learned potential (OrbMol-v2), with a correction for the solvent that we fitted to DFT, searched at random for the complexes, intermediates and saddles, with protons passing directly or by way of the other molecules. It kept only paths on which the named etchant breaks the named bond, though a water may bind the centre too, and which leave the cluster's other bonds whole. So an attack by another of the molecules, on another bond or on a capping group may be faster. Most of that search ran on a quicker network that we taught to copy the potential, which then refined the lowest. All structures are closed shells, so no path by way of radicals, or of the solid's own electrons and holes, was searched.", "structures_and_vibrations": "B3LYP-D4 in PySCF, in a C-PCM continuum of water with SMD's radii (but at least 2 Å for metals), then converged the lowest candidates, followed each saddle downhill to both its ends by relaxations in short steps, and gave the vibrations, by differences of its forces. Its basis is def2-SVP on H to F, and def2-TZVP on heavier atoms without the main groups' f functions, with diffuse functions on N, chalcogens and halogens. Every structure, vibration and energy here is from DFT or beyond. ", "energies": "Final energies are single points by PySCF, in the def2-TZVPD basis with density fitting, in SMD's continuum of water at 25 °C, with SMD18's radii for Br and I and at least 2 Å for each metal. Elements past Kr have def2's scalar-relativistic core potentials, and there is no other relativity, no spin–orbit coupling and no counterpoise correction. The second continuum is C-PCM, with 1.2 times the van der Waals radii (1.32 Å for H, and at least 2.4 Å for metals) and no surface tensions. The values in a vacuum are on the same structures. There most ions with two or more negative charges don't bind their last electrons, which only the basis holds in. CCSD(T) is a composite estimate of its basis limit in a vacuum, with ωB97M-V's solvation energy added: Hartree–Fock in quadruple zeta, MP2's correlation extrapolated from triple and quadruple zeta (both by PySCF), and Psi4's DLPNO-CCSD(T) less its local MP2 in triple zeta, with its normal cut-offs, but for a tight one on pairs and looser ones on triples. The bases are jun-cc-pV(n+d)Z for H, B to F and Al to Cl, cc-pwCVnZ for the d block, and aug-cc-pwCVnZ less its highest diffuse shell for the heavier p block, with core potentials from Cu on. The d block's outer cores and the heavier p block's d shells are correlated, and other cores are frozen. On 14 small reactions of ours, the local approximation was 0.014 eV (0.6% of their mean size) from canonical CCSD(T) on average, and at most 0.04 eV (3%), and bound every complex a little too weakly.", "charges_and_bond_orders": "Charges, Wiberg's bond orders (both in intrinsic atomic orbitals) and frontier levels are ωB97M-V's in SMD. Atoms are numbered by their lines in that point's own structure, and angles are in degrees.", "free_energies": "A free energy adds to each method's energy the zero-point and thermal terms of a rigid rotor and harmonic oscillator, with Grimme's free-rotor entropy for soft modes, at 1 mol/L. Each state is the lowest arrangement that was found for it, with no symmetry number or entropy of conformers, so values are for one bond. Changes of conformer and of hydrogen bonds, the moves of protons away from an intermediate's centre or within the reactants' and products' complexes, and a metal's uptake of water are all taken to be fast.", "barriers_and_rates": "The barrier is the largest rise in free energy along the path, from the separate reactants, their complex, or any intermediate that is reached before that rise's top. B3LYP-D4, with estimated thermal terms, judges which minima off the path are so reached. But where such a minimum seemed deep enough to raise the barrier, and its way in lay within about 30 kJ/mol of that top, ωB97M-V at 25 °C settles it for all methods. Every method's barrier is along the path that is lowest by ωB97M-V, which needn't be its own lowest. Rates are Eyring's, with no tunnelling or recrossing. The continuum is that of pure water at 25 °C at every temperature, which is a rough stand-in for a hot or concentrated bath, and its own entropy is counted in the energy. Bringing molecules together costs a gas's entropy here, so a barrier from the separate reactants probably grows too fast with temperature, by roughly 15 kJ/mol in 100 K, and these rates give no reliable activation energy."}, "known_errors": "These calculations missed their check against measurements, in every method. On 31 measured rates of molecules in water, ωB97M-V's barriers are 13 kJ/mol (17%) off on average, which is over a hundredfold in rate. It orders 49 of 53 clearly different pairs of molecules' rates rightly, but its differences are about as far off as the measured ones are large. Against 19 etch rates of Si, Ge and their compounds, each taken as one site's barrier, it's 27 kJ/mol (30%) off, and orders only 16 of 21 clear pairs rightly, so it doesn't predict selectivities. Its 22 activation energies are 30 kJ/mol (51%) too low on average. No molecule tested an oxidation, fluoride's attack on Si, or any bond of Si or Ge but Si–O, and nothing tested HfO₂, ZrO₂, a low-k film or any III–V compound but AlN. The continuum alone hydrates a small ion too weakly, so with few waters the separate reactants lie too high, by tens of kJ/mol where there are none, and the levels above them are too low. The barrier can still be much higher, with so little water to carry a proton or hydrate the group that leaves. Water's own path also runs in such a bath, so a barrier above water's doesn't mean that this etchant slows the step. In our own tests, three new searches in place of the one, with an earlier and less thorough way of following them up, moved 102 barriers by 4 kJ/mol (6%) on average, 13 of them by over 10, and by at most 26. Converging and vibrating the structures again in a triple-zeta basis on every atom moved 21 smaller cases' barriers by 1.2 kJ/mol (1.4%) on average, and by at most 4. The forces leave out the grid's response. Adding it, on a finer grid, moved 34 structures' free energies by 0.3 kJ/mol on average (0.4% of a typical barrier), and by at most 3.", "separate_reactants": {"about": "The zero of every level is the cluster alone at 1 mol/L, and the etchant together with its waters at 1 mol/L, each in the continuum.", "cluster": {"centre": "Si2", "centre's_charge": 2.03, "centre's_neighbours": [{"atoms": "Si2–F5", "group": "F, which leaves", "length_ang": 1.612, "bond_order": 0.62, "charge": -0.59, "hydrogen_bonds_accepted": 0}, {"atoms": "Si2–O1", "group": "OH", "length_ang": 1.621, "bond_order": 0.77, "charge": -0.91, "hydrogen_bonds_accepted": 0, "angle_from_the_leaving_atom": 109}, {"atoms": "Si2–O3", "group": "OH", "length_ang": 1.624, "bond_order": 0.77, "charge": -0.92, "hydrogen_bonds_accepted": 0, "angle_from_the_leaving_atom": 107}, {"atoms": "Si2–O4", "group": "OH", "length_ang": 1.617, "bond_order": 0.77, "charge": -0.91, "hydrogen_bonds_accepted": 0, "angle_from_the_leaving_atom": 111}], "highest_filled_eV": -11.903, "lowest_empty_eV": 0.567}, "etchant_with_its_waters": {"molecules": "OH⁻ + H₂O", "highest_filled_eV": -9.357}}, "mechanism": "associative: the centre takes a new group, and the bond breaks afterwards", "lowest_path_found": [{"point": "the reactants' complex", "molecules": "SiH₂O₃F⁻ + 2 H₂O", "free_energy_at_25_C_kJ_per_mol": {"ωB97M-V": -39.9, "PBE0-D3(BJ)": -42.7, "r²SCAN-D4": -44.3, "LC-ωPBE-D3(BJ)": -36.5, "CCSD(T)": -40.8, "ωB97M-V in C-PCM": -53.4}, "energy_without_thermal_terms_by_ωB97M-V_kJ_per_mol": -99.6, "centre": "Si2", "centre's_charge": 1.92, "centre's_neighbours": [{"atoms": "Si2–F5", "group": "F, which leaves", "length_ang": 1.645, "bond_order": 0.56, "charge": -0.62, "hydrogen_bonds_accepted": 0}, {"atoms": "Si2–O1", "group": "OH", "length_ang": 1.658, "bond_order": 0.7, "charge": -0.94, "hydrogen_bonds_accepted": 0, "angle_from_the_leaving_atom": 104}, {"atoms": "Si2–O3", "group": "O", "length_ang": 1.571, "bond_order": 1.05, "charge": -1.15, "hydrogen_bonds_accepted": 1, "angle_from_the_leaving_atom": 110}, {"atoms": "Si2–O4", "group": "OH", "length_ang": 1.641, "bond_order": 0.73, "charge": -0.96, "hydrogen_bonds_accepted": 0, "angle_from_the_leaving_atom": 105}]}, {"point": "saddle 1", "what": "Between the two ends of its descents, Si2–O6 forms and H9 moves from O6 to O3.", "unstable_mode_per_cm": "160i", "that_mode_mostly_changes": ["Si2–O6", "O6–H9"], "free_energy_at_25_C_kJ_per_mol": {"ωB97M-V": 5.7, "PBE0-D3(BJ)": 5.6, "r²SCAN-D4": -0.4, "LC-ωPBE-D3(BJ)": 11.0, "CCSD(T)": 7.9, "ωB97M-V in C-PCM": -13.3}, "energy_without_thermal_terms_by_ωB97M-V_kJ_per_mol": -54.7, "centre": "Si2", "centre's_charge": 1.96, "centre's_neighbours": [{"atoms": "Si2–F5", "group": "F, which leaves", "length_ang": 1.632, "bond_order": 0.57, "charge": -0.62, "hydrogen_bonds_accepted": 0}, {"atoms": "Si2–O1", "group": "OH", "length_ang": 1.63, "bond_order": 0.77, "charge": -0.94, "hydrogen_bonds_accepted": 0, "angle_from_the_leaving_atom": 100}, {"atoms": "Si2–O3", "group": "OH", "length_ang": 1.643, "bond_order": 0.74, "charge": -0.95, "hydrogen_bonds_accepted": 0, "angle_from_the_leaving_atom": 100}, {"atoms": "Si2–O4", "group": "OH", "length_ang": 1.645, "bond_order": 0.73, "charge": -0.92, "hydrogen_bonds_accepted": 0, "angle_from_the_leaving_atom": 99}, {"atoms": "Si2–O6", "group": "OH", "length_ang": 2.513, "bond_order": 0.16, "charge": -1.0, "hydrogen_bonds_accepted": 1, "angle_from_the_leaving_atom": 173}], "other_changing_bonds": [{"atoms": "O6–H9", "length_ang": 1.846, "bond_order": 0.08}]}, {"point": "intermediate 1", "what": "an adduct", "molecules": "SiH₄O₄F⁻ + H₂O", "free_energy_at_25_C_kJ_per_mol": {"ωB97M-V": -49.8, "PBE0-D3(BJ)": -43.8, "r²SCAN-D4": -47.7, "LC-ωPBE-D3(BJ)": -47.3, "CCSD(T)": -49.0, "ωB97M-V in C-PCM": -63.3}, "energy_without_thermal_terms_by_ωB97M-V_kJ_per_mol": -113.5, "centre": "Si2", "centre's_charge": 1.9, "centre's_neighbours": [{"atoms": "Si2–F5", "group": "F, which leaves", "length_ang": 1.776, "bond_order": 0.45, "charge": -0.68, "hydrogen_bonds_accepted": 0}, {"atoms": "Si2–O1", "group": "OH", "length_ang": 1.688, "bond_order": 0.68, "charge": -0.94, "hydrogen_bonds_accepted": 0, "angle_from_the_leaving_atom": 89}, {"atoms": "Si2–O3", "group": "OH", "length_ang": 1.684, "bond_order": 0.68, "charge": -0.94, "hydrogen_bonds_accepted": 0, "angle_from_the_leaving_atom": 89}, {"atoms": "Si2–O4", "group": "OH", "length_ang": 1.687, "bond_order": 0.68, "charge": -0.94, "hydrogen_bonds_accepted": 0, "angle_from_the_leaving_atom": 89}, {"atoms": "Si2–O7", "group": "OH", "length_ang": 1.745, "bond_order": 0.55, "charge": -0.92, "hydrogen_bonds_accepted": 1, "angle_from_the_leaving_atom": 178}]}, {"point": "saddle 2", "what": "Between the two ends of its descents, Si2–F5 breaks.", "unstable_mode_per_cm": "175i", "that_mode_mostly_changes": ["Si2–F5"], "free_energy_at_25_C_kJ_per_mol": {"ωB97M-V": -38.4, "PBE0-D3(BJ)": -32.4, "r²SCAN-D4": -36.7, "LC-ωPBE-D3(BJ)": -35.6, "CCSD(T)": -33.4, "ωB97M-V in C-PCM": -51.7}, "energy_without_thermal_terms_by_ωB97M-V_kJ_per_mol": -94.7, "centre": "Si2", "centre's_charge": 1.92, "centre's_neighbours": [{"atoms": "Si2–F5", "group": "F, which leaves", "length_ang": 2.261, "bond_order": 0.2, "charge": -0.72, "hydrogen_bonds_accepted": 1}, {"atoms": "Si2–O1", "group": "OH", "length_ang": 1.652, "bond_order": 0.72, "charge": -0.93, "hydrogen_bonds_accepted": 0, "angle_from_the_leaving_atom": 81}, {"atoms": "Si2–O3", "group": "OH", "length_ang": 1.656, "bond_order": 0.72, "charge": -0.93, "hydrogen_bonds_accepted": 0, "angle_from_the_leaving_atom": 81}, {"atoms": "Si2–O4", "group": "OH", "length_ang": 1.67, "bond_order": 0.67, "charge": -0.94, "hydrogen_bonds_accepted": 0, "angle_from_the_leaving_atom": 177}, {"atoms": "Si2–O6", "group": "OH", "length_ang": 1.657, "bond_order": 0.72, "charge": -0.93, "hydrogen_bonds_accepted": 0, "angle_from_the_leaving_atom": 80}]}, {"point": "the products' complex", "molecules": "SiH₄O₄ + F⁻ + H₂O", "free_energy_at_25_C_kJ_per_mol": {"ωB97M-V": -52.9, "PBE0-D3(BJ)": -57.7, "r²SCAN-D4": -57.9, "LC-ωPBE-D3(BJ)": -54.9, "CCSD(T)": -49.3, "ωB97M-V in C-PCM": -72.9}, "energy_without_thermal_terms_by_ωB97M-V_kJ_per_mol": -109.9, "centre": "Si2", "centre's_charge": 1.94, "centre's_neighbours": [{"atoms": "Si2–F5", "group": "F, which leaves", "length_ang": 3.54, "bond_order": 0, "charge": -0.74, "hydrogen_bonds_accepted": 2}, {"atoms": "Si2–O1", "group": "OH", "length_ang": 1.631, "bond_order": 0.76, "charge": -0.96, "hydrogen_bonds_accepted": 0}, {"atoms": "Si2–O3", "group": "OH", "length_ang": 1.645, "bond_order": 0.73, "charge": -0.93, "hydrogen_bonds_accepted": 0}, {"atoms": "Si2–O4", "group": "OH", "length_ang": 1.648, "bond_order": 0.72, "charge": -0.93, "hydrogen_bonds_accepted": 0}, {"atoms": "Si2–O6", "group": "OH", "length_ang": 1.622, "bond_order": 0.8, "charge": -0.98, "hydrogen_bonds_accepted": 0}]}], "barrier": {"at_25_C_kJ_per_mol": {"ωB97M-V": 45.6, "PBE0-D3(BJ)": 48.4, "r²SCAN-D4": 43.8, "LC-ωPBE-D3(BJ)": 47.5, "CCSD(T)": 48.7, "ωB97M-V in C-PCM": 40.1}, "range_over_the_methods_kJ_per_mol": 8.6, "that_range_as_percent_of_ωB97M-V's_barrier": 19, "by_ωB97M-V_it_runs": "from the reactants' complex to saddle 1", "its_parts_by_ωB97M-V_kJ_per_mol": {"energy_in_a_vacuum": 13.3, "the_continuum": 31.6, "zero_point_energy": -3.6, "thermal_enthalpy": -3.2, "minus_T_times_entropy": 7.6}, "the_same_rise_by_the_structures'_B3LYP-D4_kJ_per_mol": 56.3}, "rates": [{"celsius": 25, "barrier_by_ωB97M-V_kJ_per_mol": 45.6, "log10_of_the_rate_per_second_with_1_mol_per_L_of_etchant": {"ωB97M-V": 4.8, "PBE0-D3(BJ)": 4.3, "r²SCAN-D4": 5.1, "LC-ωPBE-D3(BJ)": 4.5, "CCSD(T)": 4.3, "ωB97M-V in C-PCM": 5.8}, "log10_of_the_dilute_rate_constant_from_the_separate_reactants_by_ωB97M-V_L_per_mol_s": "so high that the reactants' meeting would limit it"}, {"celsius": 80, "barrier_by_ωB97M-V_kJ_per_mol": 46.7, "log10_of_the_rate_per_second_with_1_mol_per_L_of_etchant": {"ωB97M-V": 6.0, "PBE0-D3(BJ)": 5.5, "r²SCAN-D4": 6.2, "LC-ωPBE-D3(BJ)": 5.7, "CCSD(T)": 5.5, "ωB97M-V in C-PCM": 6.8}}], "net_reaction": {"about": "That bond's reaction with the neutral reagent, between separate molecules in the continuum with no explicit water, each at 1 mol/L but for water, which is pure. Against eight measured equilibria, ωB97M-V's net reactions are 28 kJ/mol (109%) too favourable for the four in which HF replaces a borate's OH, and 6 (47%) off on average for the rest. Against the NBS tables (Wagman et al., J. Phys. Chem. Ref. Data 11, Suppl. 2, 1982), ωB97M-V in SMD hydrates a lone HF 14 kJ/mol (43%) too weakly, and a water 4 kJ/mol (16%) too strongly, which by itself makes the side with HF too high.", "smiles": "O + O[Si](O)(O)F >> F + O[Si](O)(O)O", "free_energy_at_25_C_kJ_per_mol": {"ωB97M-V": 34.2, "PBE0-D3(BJ)": 32.8, "r²SCAN-D4": 36.2, "LC-ωPBE-D3(BJ)": 33.0, "CCSD(T)": 35.1, "ωB97M-V in C-PCM": 31.8}, "energy_without_thermal_terms_by_ωB97M-V_kJ_per_mol": 40.0}, "starts_in_the_search": 11635, "series": ["Si–F, with OH or F on the centre, in which what changes is the number of F groups on the centre", "Si–F, with OH or OSiH₃ on the centre, in which what changes is the number of OSiH₃ groups on the centre", "Si(OH)₃–F with each etchant"], "structures_ang": {"the separate cluster": ["O -1.087 -1.129 0.441", "Si -0.142 0.113 -0.001", "O 1.451 -0.195 -0.054", "O -0.678 0.520 -1.471", "F -0.366 1.325 1.038", "H -0.945 -1.585 1.284", "H 1.980 -0.239 0.757", "H -0.212 1.190 -1.994"], "the reactants' complex": ["O 2.866 -0.462 -0.631", "Si 1.523 0.251 0.031", "O 0.567 1.007 -0.959", "O 0.887 -0.964 0.931", "F 2.147 1.306 1.129", "O -2.004 0.714 -0.939", "O -1.827 -1.037 1.117", "H 3.372 0.070 -1.262", "H -0.993 0.833 -0.983", "H -0.098 -0.987 1.045", "H -2.249 0.281 -1.770", "H -2.177 -0.612 1.914", "H -2.013 -0.398 0.377"], "saddle 1": ["O 0.185 -1.424 -0.736", "Si 0.111 -1.089 0.857", "O -1.355 -0.719 1.499", "O 1.438 -0.374 1.515", "F 0.307 -2.589 1.469", "O -0.436 1.251 0.123", "O 0.201 0.809 -2.263", "H 0.185 -0.672 -1.385", "H -1.514 0.206 1.196", "H 1.525 0.566 1.294", "H 0.014 1.987 0.562", "H -0.584 0.915 -2.820", "H -0.078 1.133 -1.310"], "intermediate 1": ["O 1.348 0.964 0.004", "Si 0.520 -0.503 0.104", "O -0.627 -0.922 -1.056", "O 0.927 -1.566 1.349", "F 1.774 -1.251 -0.908", "O -2.337 1.990 -0.255", "O -0.761 0.212 1.048", "H 2.178 0.890 -0.490", "H -0.234 -1.381 -1.811", "H 1.678 -2.133 1.123", "H -2.263 1.754 -1.192", "H -0.452 0.610 1.872", "H -1.751 1.336 0.211"], "saddle 2": ["O 0.352 1.534 -0.551", "Si -0.847 0.398 -0.505", "O -1.176 -0.326 0.948", "O -2.131 1.456 -0.633", "F 0.954 -0.961 -0.356", "O -1.071 -0.545 -1.849", "O 2.507 -0.735 1.715", "H 1.227 1.117 -0.513", "H -0.518 -1.006 1.162", "H -3.013 1.058 -0.621", "H -0.378 -1.223 -1.903", "H 1.910 -0.816 0.920", "H 2.183 0.047 2.185"], "the products' complex": ["O 1.211 -0.346 -0.617", "Si -0.121 0.473 -1.082", "O -0.378 0.233 -2.688", "O 0.240 2.074 -0.928", "F -1.220 -0.385 2.172", "O -1.451 0.047 -0.257", "O 1.264 -0.895 2.012", "H 1.299 -0.580 0.349", "H -0.681 -0.642 -2.972", "H -0.466 2.714 -1.098", "H -1.382 -0.123 0.756", "H 1.406 -1.836 2.194", "H 0.278 -0.736 2.160"]}, "run_times": ["search by a learned potential (OrbMol-v2) plus a model of solvation (13 atoms): 703 s on 16 vCPUs (Intel Xeon).", "convergence of saddles, with the descents to their ends, by B3LYP-D4 in C-PCM water, in PySCF, 2 runs (13 atoms): 214 to 266 s each on 4 vCPUs (AMD EPYC, Intel Xeon).", "relaxation of the lowest candidates by B3LYP-D4 in C-PCM water, in PySCF, 8 runs (2 to 13 atoms): 12 to 228 s each on 4 vCPUs (AMD EPYC, Intel Xeon).", "vibrations by B3LYP-D4 in C-PCM water, in PySCF, 10 runs (2 to 13 atoms): 7 to 389 s each on 4 vCPUs (AMD EPYC, Intel Xeon).", "search by a learned potential (OrbMol-v2) plus a model of solvation, 5 runs (2 to 9 atoms): 10 to 234 s each on 4 vCPUs (AMD EPYC).", "def2-TZVPD single points in PySCF, in four functionals in SMD water, and in ωB97M-V also in C-PCM and a vacuum, 10 runs (2 to 13 atoms): 11 to 677 s each on 4 vCPUs (AMD EPYC, Intel Xeon)."]}